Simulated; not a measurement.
{"material": "amorphous Al₀.₇Ta₀.₃O₁.₈ on monolayer MoTe₂", "family": "amorphous insulators on monolayer channels", "design": {"channel": "MoTe2", "host": "Al", "guest": "Ta", "share": 0.3, "nitrogen": 0}, "what": "one periodic stack of amorphous Al₀.₇Ta₀.₃O₁.₈ and monolayer MoTe₂, with two interfaces", "formula": "Al38Mo12Ta16H8O101Te24", "method": "A stack is periodic, with one perfect trigonal prismatic sheet of 12 formula units between the two faces of a film of the insulator. The film was melted and quenched alone by the learned potential PET-MAD, with every mass set to 25 u, and four hydrogens on each face, which extra anions balance (two H₂O in an oxide). Restraints kept it within 21 Å, the anions apart, and each hydrogen on an anion near its face. That potential, with D3's dispersion, laid the sheet on the film and set the stack's height. Then r²SCAN+rVV10 relaxed its atoms for up to about eight steps at Γ, and r²SCAN at one other k-point lined up the sheet and the film's middle by the potentials at their atoms. The insulator's edges are medians over 6 cells of the glass alone, which PET-MAD quenched and r²SCAN relaxed. They are from PBE0 with 1/ε∞ of exact exchange, in one snapshot of PET-MAD's zero-point and 300 K vibrations. The sheet is cut from the 2H crystal, as r²SCAN+rVV10 relaxes that. Its edges are the free sheet's in HSE06, each moved as spin–orbit coupling moves r²SCAN's. The code is our DFT code, but for the crystal, the spin–orbit shifts and the glass's ε∞, which are VASP's.", "check_against_measurements": {"summary": "This method failed its check, against 20 barriers for holes by photoemission on MoS₂ and WS₂ of one or more layers. A change of insulator was 1.31 eV off (root mean square), where 0.5 was allowed and predicting no change gives 1.28. The values were 1.0 eV off, and the worst, one each of TiO₂ and ZnO, 2.5 eV. Three changes of channel on silica were 0.95 eV off, against 0.57. Six conduction edges by internal photoemission were from 0.4 eV too low to 1.4 eV too high. These figures are from before hydrogen was tethered to the anions in the melt. The channel's gap, which the barrier for electrons subtracts, is unchecked, as are the density, the permittivity and the bonds.", "properties": {}}, "caveats": ["The barriers rest on the dipoles of the film's faces, which the potential and the assumed amount of hydrogen set, and the standard errors leave that out. The potential feels no long-range field, and nothing keeps a film unpolarised. So a stack's barriers are for the film's middle, between faces whose own can differ by 2 eV. An insulator that is grown on a sheet may meet it quite differently, and its screening of the sheet's gap isn't included.", "A stack has a gap if r²SCAN gives it over 0.3 eV at its one k-point. The others are averaged in, and the mean is unsound if they are the majority.", "By our own rule, a cell is partly crystallised if its cations' strongest Bragg peak is over half a perfect crystal's. Glassy ones have 0.15 to 0.4 of it, and some lie between.", "The hybrid's gaps of these glasses can miss those of real films by about 2 eV either way. Silica's is 9.9 eV against a measured 8.9 (Afanas'ev and Stesmans, 2000).", "The quick quench leaves defects in some films, such as molecules of water, or silicon with under four anions."], "this_stack": {"electron_barrier_ev": 1.745, "hole_barrier_ev": 3.526, "r2scan_gap_at_one_k_point_ev": 1.521}, "mean_of_all_stacks": {"electron_barrier_ev": 1.264, "hole_barrier_ev": 4.007, "percent_with_a_gap": 100.0}, "partly_crystallised": false, "strongest_bragg_peak_of_the_cations": 0.184, "closest_pair_across_without_hydrogen": {"atoms": "Te–Al", "angstrom": 3.14}, "hydrogens_on_no_anion": 0, "oxygens_with_two_or_more_hydrogens": 1, "quench_ps": 14.4, "structure_from_learned_potential": {"lattice_angstrom": [[12.271, 0.0, 0.0], [-6.135, 10.627, 0.0], [0.0, 0.0, 25.433]], "sites_fractional": [["Mo", 0.1677, 0.6753, 0.0688], ["Te", 0.835, 0.3431, 0.998], ["Te", 0.8331, 0.3426, 0.1386], ["Mo", 0.3342, 0.0093, 0.0682], ["Te", 0.0017, 0.6762, 0.9978], ["Te", 0.0008, 0.6761, 0.139], ["Mo", 0.167, 0.1752, 0.0694], ["Te", 0.834, 0.8416, 0.9972], ["Te", 0.8344, 0.8427, 0.139], ["Mo", 0.3344, 0.5116, 0.0703], ["Te", 0.0013, 0.1762, 0.9981], ["Te", 0.9997, 0.175, 0.1395], ["Mo", 0.5002, 0.8417, 0.0682], ["Te", 0.1681, 0.5081, 0.9983], ["Te", 0.1655, 0.5087, 0.1403], ["Mo", 0.5046, 0.3432, 0.0696], ["Te", 0.1679, 0.0101, 0.9975], ["Te", 0.1675, 0.0084, 0.1391], ["Mo", 0.6673, 0.6759, 0.0685], ["Te", 0.3387, 0.3463, 0.0022], ["Te", 0.3351, 0.3425, 0.14], ["Mo", 0.8348, 0.0086, 0.0679], ["Te", 0.4994, 0.6744, 0.9976], ["Te", 0.5024, 0.6781, 0.14], ["Mo", 0.6672, 0.1758, 0.0679], ["Te", 0.3336, 0.8419, 0.9977], ["Te", 0.3341, 0.8423, 0.1394], ["Mo", 0.8342, 0.5099, 0.0683], ["Te", 0.5007, 0.1761, 0.9973], ["Te", 0.5013, 0.1749, 0.139], ["Mo", 0.001, 0.8431, 0.0682], ["Te", 0.6678, 0.5092, 0.9977], ["Te", 0.6696, 0.511, 0.1397], ["Mo", 0.0008, 0.3423, 0.069], ["Te", 0.6671, 0.0082, 0.9974], ["Te", 0.6681, 0.0085, 0.1377], ["O", 0.1017, 0.1, 0.526], ["Al", 0.3209, 0.8934, 0.6403], ["Ta", 0.4015, 0.156, 0.3516], ["Al", 0.0606, 0.2154, 0.3773], ["O", 0.8316, 0.3218, 0.4648], ["O", 0.0671, 0.1492, 0.3182], ["O", 0.4554, 0.7786, 0.3577], ["Al", 0.7972, 0.926, 0.3588], ["O", 0.3347, 0.7868, 0.775], ["O", 0.4865, 0.8047, 0.8496], ["Ta", 0.3763, 0.3936, 0.4295], ["Al", 0.2197, 0.3687, 0.8524], ["O", 0.5072, 0.182, 0.4131], ["O", 0.6212, 0.9895, 0.6323], ["O", 0.7358, 0.5141, 0.5138], ["O", 0.8598, 0.0521, 0.5971], ["O", 0.5278, 0.4697, 0.7766], ["Al", 0.0918, 0.0369, 0.3491], ["Al", 0.3857, 0.3241, 0.7536], ["O", 0.4116, 0.0108, 0.6848], ["Al", 0.123, 0.1756, 0.5869], ["O", 0.4872, 0.7939, 0.4774], ["Al", 0.4143, 0.1476, 0.701], ["O", 0.4991, 0.2741, 0.6571], ["O", 0.766, 0.8657, 0.6512], ["O", 0.9404, 0.8978, 0.3569], ["Ta", 0.9968, 0.038, 0.4685], ["O", 0.4083, 0.635, 0.6748], ["Ta", 0.7797, 0.363, 0.5377], ["O", 0.8478, 0.1234, 0.6954], ["O", 0.3877, 0.2686, 0.4712], ["Al", 0.6458, 0.418, 0.7779], ["Al", 0.6817, 0.2699, 0.4307], ["Al", 0.4804, 0.9102, 0.7997], ["O", 0.7282, 0.4275, 0.4041], ["O", 0.1809, 0.5874, 0.3901], ["O", 0.8389, 0.8245, 0.8057], ["Al", 0.6266, 0.2534, 0.2725], ["O", 0.1126, 0.2686, 0.7082], ["O", 0.9702, 0.3756, 0.6517], ["O", 0.2805, 0.2754, 0.6001], ["Ta", 0.2992, 0.6574, 0.7286], ["O", 0.0831, 0.6673, 0.6008], ["O", 0.0614, 0.0772, 0.6402], ["Ta", 0.362, 0.7083, 0.4221], ["O", 0.3599, 0.154, 0.863], ["O", 0.0602, 0.3326, 0.8515], ["O", 0.8522, 0.8816, 0.4941], ["O", 0.0988, 0.0323, 0.8186], ["Al", 0.1257, 0.1313, 0.704], ["O", 0.8869, 0.0717, 0.8181], ["O", 0.0747, 0.2877, 0.5709], ["O", 0.9734, 0.515, 0.3257], ["O", 0.3844, 0.1602, 0.5533], ["Al", 0.3727, 0.8582, 0.3244], ["Al", 0.3647, 0.2974, 0.5377], ["Al", 0.5894, 0.8441, 0.3113], ["O", 0.6971, 0.9995, 0.3335], ["Al", 0.6451, 0.5513, 0.5591], ["O", 0.9848, 0.3042, 0.3961], ["Ta", 0.4445, 0.1272, 0.4932], ["O", 0.4739, 0.2204, 0.2867], ["O", 0.8864, 0.2944, 0.7699], ["O", 0.9257, 0.2918, 0.2508], ["O", 0.0518, 0.7169, 0.4962], ["Al", 0.4884, 0.5724, 0.7183], ["Ta", 0.0249, 0.7767, 0.6205], ["O", 0.2275, 0.75, 0.2988], ["O", 0.6788, 0.6104, 0.6212], ["Ta", 0.897, 0.221, 0.8317], ["O", 0.5275, 0.7754, 0.585], ["Ta", 0.8043, 0.4655, 0.3314], ["O", 0.8236, 0.6231, 0.3353], ["Ta", 0.6734, 0.0698, 0.6955], ["O", 0.6197, 0.271, 0.4968], ["O", 0.595, 0.6644, 0.8523], ["Al", 0.7569, 0.721, 0.6673], ["Al", 0.9071, 0.1853, 0.5585], ["O", 0.0465, 0.8965, 0.4546], ["Al", 0.6679, 0.3469, 0.6657], ["O", 0.3784, 0.569, 0.4273], ["Ta", 0.6654, 0.8092, 0.4836], ["Al", 0.1232, 0.4386, 0.4199], ["O", 0.6362, 0.6605, 0.5135], ["O", 0.4858, 0.8669, 0.2681], ["O", 0.7573, 0.5587, 0.8144], ["Al", 0.4832, 0.1696, 0.827], ["O", 0.2877, 0.9984, 0.4609], ["O", 0.3768, 0.2927, 0.3708], ["O", 0.2485, 0.7306, 0.4796], ["Ta", 0.1185, 0.6158, 0.5337], ["O", 0.6405, 0.1375, 0.2391], ["O", 0.2713, 0.2986, 0.8029], ["Al", 0.1969, 0.4258, 0.5386], ["O", 0.1429, 0.5106, 0.7367], ["O", 0.7066, 0.8093, 0.3096], ["Al", 0.6927, 0.912, 0.5996], ["Al", 0.1171, 0.6541, 0.3435], ["O", 0.4058, 0.4183, 0.6932], ["Al", 0.8552, 0.1939, 0.4373], ["O", 0.6638, 0.2127, 0.6942], ["Al", 0.3746, 0.7005, 0.6141], ["O", 0.2321, 0.0309, 0.3437], ["O", 0.7272, 0.3931, 0.6026], ["O", 0.5126, 0.0472, 0.8304], ["O", 0.6318, 0.3149, 0.8331], ["O", 0.5963, 0.9551, 0.7509], ["Al", 0.9284, 0.7717, 0.494], ["O", 0.6989, 0.2581, 0.3356], ["O", 0.2453, 0.5744, 0.5735], ["O", 0.975, 0.0101, 0.726], ["O", 0.2044, 0.3575, 0.4013], ["O", 0.1917, 0.237, 0.8946], ["O", 0.1847, 0.9094, 0.6333], ["O", 0.6766, 0.9409, 0.5296], ["O", 0.9237, 0.1501, 0.4917], ["Al", 0.6371, 0.0937, 0.3533], ["O", 0.6955, 0.8314, 0.4134], ["O", 0.7292, 0.4162, 0.2648], ["Al", 0.4984, 0.8836, 0.5392], ["O", 0.9134, 0.7481, 0.6752], ["O", 0.8344, 0.6842, 0.438], ["O", 0.9416, 0.79, 0.5634], ["O", 0.8941, 0.0679, 0.4036], ["O", 0.7589, 0.1901, 0.8753], ["O", 0.0607, 0.7449, 0.3822], ["O", 0.5505, 0.4991, 0.4296], ["O", 0.3632, 0.8367, 0.5833], ["O", 0.955, 0.4905, 0.5374], ["O", 0.476, 0.2347, 0.7631], ["O", 0.1165, 0.1165, 0.4135], ["Al", 0.9001, 0.0207, 0.6629], ["Ta", 0.1787, 0.8339, 0.4427], ["Al", 0.9534, 0.9795, 0.7935], ["Al", 0.426, 0.3563, 0.6339], ["Ta", 0.0114, 0.3415, 0.712], ["O", 0.1304, 0.4762, 0.4883], ["Al", 0.2288, 0.1555, 0.8434], ["Al", 0.4444, 0.6394, 0.8399], ["O", 0.4713, 0.0257, 0.337], ["O", 0.4146, 0.6158, 0.7703], ["O", 0.6933, 0.1291, 0.4178], ["O", 0.7156, 0.447, 0.7177], ["Al", 0.9151, 0.7499, 0.3776], ["O", 0.6563, 0.6776, 0.7251], ["O", 0.4933, 0.0147, 0.5134], ["O", 0.3025, 0.8345, 0.3945], ["O", 0.4972, 0.4198, 0.5717], ["Ta", 0.7016, 0.6674, 0.7999], ["O", 0.2843, 0.7415, 0.6688], ["O", 0.281, 0.1699, 0.7144], ["O", 0.3193, 0.5195, 0.8705], ["Al", 0.7022, 0.5313, 0.4469], ["O", 0.3029, 0.3924, 0.5065], ["O", 0.7987, 0.234, 0.5646], ["H", 0.9497, 0.3734, 0.2656], ["H", 0.7276, 0.1577, 0.2397], ["H", 0.9699, 0.2604, 0.2717], ["H", 0.5288, 0.9488, 0.2507], ["H", 0.5554, 0.8443, 0.8742], ["H", 0.2472, 0.2564, 0.9246], ["H", 0.6898, 0.3471, 0.8618], ["H", 0.6706, 0.1359, 0.8635]]}, "structure_after_r2scan": {"lattice_angstrom": [[12.271, 0.0, 0.0], [-6.135, 10.627, 0.0], [0.0, 0.0, 25.433]], "sites_fractional": [["Mo", 0.2099, 0.7089, 0.0782], ["Te", 0.8826, 0.3812, 0.0088], ["Te", 0.8827, 0.3813, 0.1471], ["Mo", 0.3819, 0.0519, 0.078], ["Te", 0.0481, 0.7133, 0.0064], ["Te", 0.0478, 0.7134, 0.1501], ["Mo", 0.2107, 0.2088, 0.0777], ["Te", 0.8825, 0.8797, 0.0081], ["Te", 0.8814, 0.8792, 0.1471], ["Mo", 0.3809, 0.5519, 0.0778], ["Te", 0.047, 0.2134, 0.0067], ["Te", 0.0484, 0.2124, 0.1494], ["Mo", 0.5505, 0.8795, 0.0774], ["Te", 0.2139, 0.5467, 0.0063], ["Te", 0.2147, 0.5468, 0.1502], ["Mo", 0.5547, 0.3823, 0.078], ["Te", 0.2151, 0.0464, 0.0063], ["Te", 0.2147, 0.0471, 0.1498], ["Mo", 0.7106, 0.7101, 0.0771], ["Te", 0.3832, 0.3814, 0.01], ["Te", 0.3818, 0.3808, 0.1469], ["Mo", 0.8821, 0.049, 0.0775], ["Te", 0.5469, 0.7136, 0.0057], ["Te", 0.5483, 0.714, 0.1492], ["Mo", 0.7129, 0.21, 0.0777], ["Te", 0.3799, 0.8801, 0.0086], ["Te", 0.3806, 0.8808, 0.1465], ["Mo", 0.8812, 0.5515, 0.078], ["Te", 0.5497, 0.2143, 0.0064], ["Te", 0.5513, 0.2158, 0.1488], ["Mo", 0.0525, 0.8799, 0.078], ["Te", 0.7157, 0.5476, 0.0058], ["Te", 0.7155, 0.5499, 0.1496], ["Mo", 0.0524, 0.3804, 0.0783], ["Te", 0.7148, 0.0458, 0.0062], ["Te", 0.716, 0.0448, 0.1481], ["O", 0.0879, 0.0917, 0.5235], ["Al", 0.3126, 0.8879, 0.6379], ["Ta", 0.3884, 0.1426, 0.3474], ["Al", 0.0487, 0.206, 0.3745], ["O", 0.8138, 0.3068, 0.4593], ["O", 0.0549, 0.1394, 0.3152], ["O", 0.4422, 0.767, 0.3585], ["Al", 0.7824, 0.9123, 0.3569], ["O", 0.3266, 0.7817, 0.7724], ["O", 0.4821, 0.8037, 0.8467], ["Ta", 0.3633, 0.3819, 0.4259], ["Al", 0.2177, 0.368, 0.8534], ["O", 0.4874, 0.1676, 0.4101], ["O", 0.6131, 0.9861, 0.6286], ["O", 0.724, 0.5065, 0.5106], ["O", 0.8518, 0.0476, 0.595], ["O", 0.5187, 0.4663, 0.7728], ["Al", 0.0795, 0.027, 0.3462], ["Al", 0.375, 0.3179, 0.7521], ["O", 0.4034, 0.0056, 0.6827], ["Al", 0.1094, 0.1671, 0.5844], ["O", 0.4738, 0.7853, 0.477], ["Al", 0.405, 0.1421, 0.699], ["O", 0.4867, 0.266, 0.6539], ["O", 0.758, 0.8598, 0.6488], ["O", 0.9283, 0.889, 0.3544], ["Ta", 0.9828, 0.0292, 0.4657], ["O", 0.4001, 0.6284, 0.6725], ["Ta", 0.7631, 0.3506, 0.5313], ["O", 0.8363, 0.1156, 0.6933], ["O", 0.3743, 0.2589, 0.4681], ["Al", 0.6364, 0.413, 0.7736], ["Al", 0.6668, 0.2591, 0.4199], ["Al", 0.4731, 0.9057, 0.7965], ["O", 0.7196, 0.4265, 0.4019], ["O", 0.1678, 0.578, 0.3889], ["O", 0.8328, 0.8199, 0.802], ["Al", 0.6136, 0.2476, 0.2694], ["O", 0.1045, 0.2634, 0.7044], ["O", 0.9591, 0.3685, 0.6496], ["O", 0.2679, 0.2657, 0.5974], ["Ta", 0.2932, 0.6526, 0.7264], ["O", 0.0686, 0.6564, 0.5982], ["O", 0.0512, 0.0693, 0.6383], ["Ta", 0.3477, 0.6981, 0.4218], ["O", 0.3521, 0.1452, 0.8587], ["O", 0.0559, 0.3215, 0.8511], ["O", 0.8402, 0.8729, 0.4924], ["O", 0.0839, 0.0364, 0.8234], ["Al", 0.1166, 0.1255, 0.7018], ["O", 0.8687, 0.0653, 0.8155], ["O", 0.0625, 0.2802, 0.5679], ["O", 0.9609, 0.5047, 0.3257], ["O", 0.3765, 0.1549, 0.5503], ["Al", 0.36, 0.8458, 0.3233], ["Al", 0.3529, 0.2889, 0.5348], ["Al", 0.5741, 0.8217, 0.3111], ["O", 0.685, 0.9791, 0.3301], ["Al", 0.6344, 0.5416, 0.5568], ["O", 0.9737, 0.2944, 0.3937], ["Ta", 0.4336, 0.1189, 0.4898], ["O", 0.4593, 0.2098, 0.2824], ["O", 0.883, 0.291, 0.7683], ["O", 0.9026, 0.2318, 0.2684], ["O", 0.0377, 0.7075, 0.494], ["Al", 0.48, 0.5647, 0.7165], ["Ta", 0.0152, 0.7701, 0.6184], ["O", 0.2138, 0.74, 0.2979], ["O", 0.6715, 0.6028, 0.6185], ["Ta", 0.8917, 0.219, 0.8313], ["O", 0.5194, 0.7706, 0.5832], ["Ta", 0.793, 0.4602, 0.3284], ["O", 0.8121, 0.6179, 0.3306], ["Ta", 0.6628, 0.0639, 0.6924], ["O", 0.6066, 0.2649, 0.4891], ["O", 0.5889, 0.66, 0.8491], ["Al", 0.7483, 0.7142, 0.6645], ["Al", 0.895, 0.178, 0.5549], ["O", 0.0339, 0.8882, 0.4524], ["Al", 0.6564, 0.3397, 0.6612], ["O", 0.3629, 0.5582, 0.4269], ["Ta", 0.6503, 0.7994, 0.4827], ["Al", 0.1112, 0.4286, 0.4177], ["O", 0.625, 0.6508, 0.5116], ["O", 0.4665, 0.8386, 0.2686], ["O", 0.7497, 0.5541, 0.8097], ["Al", 0.478, 0.1664, 0.8238], ["O", 0.2744, 0.9878, 0.4602], ["O", 0.3645, 0.2812, 0.3674], ["O", 0.2337, 0.7214, 0.4781], ["Ta", 0.1023, 0.6047, 0.5311], ["O", 0.64, 0.1188, 0.2609], ["O", 0.2643, 0.2949, 0.8026], ["Al", 0.1862, 0.4187, 0.5364], ["O", 0.1359, 0.5059, 0.7336], ["O", 0.6894, 0.7841, 0.3121], ["Al", 0.6853, 0.9075, 0.5973], ["Al", 0.1038, 0.6443, 0.3424], ["O", 0.394, 0.4103, 0.6908], ["Al", 0.8387, 0.1808, 0.432], ["O", 0.6553, 0.2082, 0.6913], ["Al", 0.3647, 0.6944, 0.6118], ["O", 0.218, 0.0187, 0.3409], ["O", 0.7099, 0.3793, 0.597], ["O", 0.5094, 0.0456, 0.825], ["O", 0.6238, 0.3138, 0.8301], ["O", 0.5837, 0.9445, 0.7458], ["Al", 0.915, 0.7642, 0.4917], ["O", 0.6754, 0.2596, 0.3384], ["O", 0.2346, 0.5676, 0.5709], ["O", 0.9674, 0.0072, 0.7253], ["O", 0.1927, 0.3483, 0.3977], ["O", 0.2078, 0.2484, 0.8981], ["O", 0.1759, 0.9022, 0.6305], ["O", 0.6684, 0.9359, 0.5273], ["O", 0.9092, 0.1406, 0.4881], ["Al", 0.6306, 0.0854, 0.3392], ["O", 0.683, 0.8231, 0.4132], ["O", 0.7248, 0.4062, 0.2607], ["Al", 0.4906, 0.8801, 0.5378], ["O", 0.9044, 0.7418, 0.6732], ["O", 0.8218, 0.6778, 0.4351], ["O", 0.9335, 0.7848, 0.5612], ["O", 0.8819, 0.0577, 0.4004], ["O", 0.7608, 0.2001, 0.8767], ["O", 0.0473, 0.7357, 0.3802], ["O", 0.5368, 0.4901, 0.4266], ["O", 0.355, 0.8319, 0.5808], ["O", 0.9388, 0.4799, 0.5321], ["O", 0.4698, 0.2332, 0.7599], ["O", 0.1039, 0.1071, 0.4105], ["Al", 0.8908, 0.0151, 0.6614], ["Ta", 0.1645, 0.8244, 0.4409], ["Al", 0.9425, 0.9784, 0.7933], ["Al", 0.4132, 0.3481, 0.6314], ["Ta", 0.0045, 0.3373, 0.7098], ["O", 0.1179, 0.4666, 0.4861], ["Al", 0.2222, 0.1542, 0.8454], ["Al", 0.4397, 0.6389, 0.8378], ["O", 0.4571, 0.0138, 0.3331], ["O", 0.4096, 0.6134, 0.7679], ["O", 0.6825, 0.1195, 0.4066], ["O", 0.7027, 0.442, 0.7126], ["Al", 0.9014, 0.7402, 0.3744], ["O", 0.6478, 0.6724, 0.7219], ["O", 0.488, 0.0109, 0.511], ["O", 0.289, 0.8242, 0.3932], ["O", 0.4842, 0.413, 0.5694], ["Ta", 0.6945, 0.6634, 0.7965], ["O", 0.2788, 0.7368, 0.6659], ["O", 0.2708, 0.1623, 0.7135], ["O", 0.3137, 0.5211, 0.8682], ["Al", 0.6896, 0.5251, 0.4441], ["O", 0.2889, 0.3814, 0.5038], ["O", 0.7852, 0.2249, 0.5599], ["H", 0.9464, 0.3199, 0.2776], ["H", 0.7272, 0.1436, 0.2523], ["H", 0.9587, 0.1989, 0.2768], ["H", 0.5008, 0.9074, 0.2438], ["H", 0.5452, 0.8441, 0.8736], ["H", 0.2702, 0.2745, 0.9258], ["H", 0.6798, 0.3498, 0.8595], ["H", 0.6733, 0.1405, 0.8668]]}, "definitions": "The barrier for holes is the channel's valence edge less the insulator's, and that for electrons is the insulator's conduction edge less the channel's. By our own rule, the glass's valence edge passes over one filled level for every 20 anions, which in oxides usually puts it 0.2 to 0.7 eV under the highest, and with nitrogen can put it further. Its conduction edge passes over up to as many empty levels that are spread over fewer than ten atoms.", "run_times": ["r²SCAN and HSE06 on the channel in our DFT code, 2 runs (3 to 12 atoms): 17 to 235 s each on 16 vCPUs (AMD EPYC, Intel Xeon).", "melt, quench and vibrations of the glass with PET-MAD, 6 runs (112 atoms): 2,034 to 2,178 s each on 4 vCPUs (AMD EPYC).", "r²SCAN relaxation of the glass in our DFT code, 6 runs (112 atoms): 104 to 454 s each on 16 vCPUs (AMD EPYC, Intel Xeon).", "levels of the glass in our DFT code, once with HSE06 and twice with dielectric-dependent PBE0, 6 runs (112 atoms): 170 to 621 s each on 16 vCPUs (AMD EPYC, Intel Xeon).", "melt and quench of the film with PET-MAD, 16 runs (163 atoms): 2,739 to 3,248 s each on 4 vCPUs (AMD EPYC).", "relaxation of the sheet on the film with PET-MAD and D3, 16 runs (199 atoms): 315 to 907 s each on 4 vCPUs (AMD EPYC, Intel Xeon).", "r²SCAN+rVV10 relaxation of the stack in our DFT code, 16 runs (199 atoms): 102 to 354 s each on 16 vCPUs (AMD EPYC, Intel Xeon)."]}